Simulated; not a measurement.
{"formula": "YCu2AgP2", "space_group": "P-3m1", "property": "plasma frequency and Fermi velocity", "method": {"name": "r²SCAN", "program": "The DFT code and BoltzTraP2 26.3.1", "known_error": "In our tests on 28 metals, its plasma frequencies missed the measured ones by 13% in the median and were mostly too high, most of all in the magnets Fe and FeSn, at 1.7 and 2.6 times the measured."}, "notes": ["BoltzTraP2 interpolated the bands from 261 irreducible k-points. The sums over the Fermi surface are at 300 K, without spin–orbit coupling. The plasma frequency is Drude's, unscreened. All electrons are taken to have one mean free path λ, which isn't calculated. Correlations that make electrons heavier are left out."], "values": {"plasma_frequency_eV": 2.44, "rms_fermi_velocity_1e5_m_per_s": 6.76, "resistivity_times_mean_free_path_1e-16_ohm_m2": 57.2, "lowest_plasma_frequency_eV": 2.23, "highest_plasma_frequency_eV": 2.53, "resistivity_times_mean_free_path_along_best_axis_1e-16_ohm_m2": 51.1, "resistivity_times_mean_free_path_along_worst_axis_1e-16_ohm_m2": 75.2}, "structure": {"cell": {"a": 3.962, "c": 7.245}, "sites": [["Y", "1a", 0, 0, 0], ["Cu", "2d", "1/3", "2/3", 0.2866], ["Ag", "1b", 0, 0, 0.5], ["P", "2d", "1/3", "2/3", 0.7603]], "relaxed_in": "r²SCAN", "starting_structure": "a calculated one from the Open Quantum Materials Database"}, "ground_state": {"method": "r²SCAN", "program": "dft", "energy_above_hull_meV_per_atom": 65, "magnetic_order": "none"}, "notes_on_the_results": {"notes": ["The plasma frequency is 2.53 eV in the ab plane and 2.23 along c, with a root mean square of 2.44. On their own k-mesh, these sums have 0.082 states per eV and atom at the Fermi level.", "The resistivity times λ is 51.1 × 10⁻¹⁶ Ω m² in the ab plane and 75.2 along c, with a harmonic mean of 57.2."]}, "run_times": {"this_property": ["r²SCAN single point with band energies, 3 runs (6 atoms, 576 k-points): from 11 s (bands at 320 k-points) to 15 s (bands at 261 k-points) on 4 vCPUs (AMD EPYC), summing to 39 s.", "BoltzTraP2, band interpolation and Boltzmann transport, 2 runs (6 atoms, 3 bands): 5 s (101 irreducible k-points) and 5 s (261 irreducible k-points) on 4 vCPUs (AMD EPYC).", "Together these used 3.3 vCPU-minutes."]}}